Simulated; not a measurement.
{"formula": "C10H12MnN2O8S2", "space_group": "P2_1/c", "property": "magnetic ground state among collinear orders", "method": {"name": "r²SCAN+rVV10", "program": "dft", "known_error": "On insulators without a U in our tests, it told rightly whether a magnet has a net moment or is an antiferromagnet in 124 of 135, missed measured ordered moments by 0.4 μB on average, and gave an order to 9 of 22 that really have none. Its competing phases and elements may have used any of our builds. Put on one zero, their energies agreed within 0.13 meV per atom in nine of ten, but about one magnetic run in fifty ended in another state."}, "notes": ["The moments are spins alone, and a site's is that within a sphere whose radius is about 0.4 of its atom's shortest bond.", "This is the lowest state found from eight collinear starts.", "Without a U, the gap in r²SCAN+rVV10 of a compound with moments on an open d shell can be several times too narrow."], "caution": "Some of these results are doubtful; see the notes after them.", "structure": {"cell": {"a": 7.616, "b": 12.979, "c": 6.978, "beta": 94.98}, "sites": [["N", "4e", 0.2023, 0.1174, 0.1149], ["H", "4e", 0.0265, 0.2371, 0.0609], ["H", "4e", 0.1158, 0.6627, 0.7231], ["H", "4e", 0.1438, 0.5696, 0.8628], ["H", "4e", 0.2467, 0.1245, 0.6334], ["H", "4e", 0.397, 0.0088, 0.179], ["H", "4e", 0.4403, 0.675, 0.7656], ["Mn", "2a", 0, 0, 0], ["C", "4e", 0.1624, 0.2181, 0.1047], ["C", "4e", 0.2858, 0.2046, 0.6454], ["C", "4e", 0.3685, 0.0906, 0.1703], ["C", "4e", 0.4583, 0.2323, 0.7012], ["C", "4e", 0.5008, 0.6635, 0.2848], ["O", "4e", 0.0698, 0.5944, 0.7501], ["O", "4e", 0.1888, 0.7157, 0.1442], ["O", "4e", 0.2173, 0.5786, 0.3849], ["O", "4e", 0.297, 0.5465, 0.0601], ["S", "4e", 0.2832, 0.6232, 0.2112]], "relaxed_in": "r²SCAN+rVV10", "starting_structure": "a measured one from the Crystallography Open Database"}, "values": {"magnetic_order": "ferromagnetic", "kind_of_order_is_decided_in_this_method": false, "net_moment_μB_per_formula_unit": 5.0, "magnetisation_T": 0.17, "site_moments_μB": {"Mn": 4.23}}, "ground_state": {"method": "r²SCAN+rVV10", "program": "dft", "energy_above_hull_meV_per_atom": 204}, "notes_on_the_results": {"notes": ["The lowest orders that were compared lie within 1 meV per magnetic atom of each other, so in this method the crystal would order only below about 10 K, if at all, unless other pairs of spins couple more strongly.", "Its volume ends 6% smaller than in the measured structure from which it began. The calculation leaves out thermal and zero-point expansion.", "The magnetic order is undecided, since the lowest states are too close to rank with confidence. One of them has opposed spins and no net moment, and the values are for another."]}}